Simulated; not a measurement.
{"formula": "Nb3P", "space_group": "I-4", "property": "surface energy and work function", "of": {"face": "(1 0 1)", "terminations": ["2 Nb, with NbP at 0.66 Å beneath it as cut", "P, with Nb at 0.15 Å beneath it as cut"]}, "method": {"name": "r²SCAN on a slab", "program": "dft", "known_error": "In our r²SCAN tests, work functions were 0.2 eV too low on average and up to 0.7 (37 faces of 16 crystals), and five elements' mean surface energies within 21% of measurement; compounds' are untested."}, "notes": ["The surface stress is rough: in our test on one face of a metal, it went from 0.8 to 1.9 N/m with the mesh and the thickness.", "The cut breaks 36.2 Nb–Nb (2.64 to 3.21 Å) and 13.8 Nb–P (2.55 to 2.68 Å) bonds per nm², for the two new faces together.", "The slab's two sides differ, so its energy and stress are their means, and any pair of numbers is in the order of the terminations.", "The slab is bare and stoichiometric. A learned potential (PET-OMat) chose its cut and starting positions, from which r²SCAN relaxed it, with its middle held. A reconstruction may have been missed, and no other thickness was tried.", "The remaining notes are on the crystal's structure and ground state.", "A real form can lie above another if it is made at high pressure or temperature. DFT can also misrank two forms, as r²SCAN puts rutile above anatase, and hcp Co above bcc."], "structure": {"cell": {"a": 10.195, "c": 5.073}, "sites": [["Nb", "8g", 0.0166, 0.1418, 0.2356], ["Nb", "8g", 0.0841, 0.5984, 0.0068], ["Nb", "8g", 0.1885, 0.7171, 0.5073], ["P", "8g", 0.0299, 0.2075, 0.7345]], "relaxed_in": "r²SCAN", "starting_structure": "a calculated one from the Materials Project", "slab": {"atoms": 48, "thickness_A": 13.6, "surface_cell": {"a": 7.64, "b": 7.64, "gamma": 83.7}}}, "values": {"mean_surface_energy_J_per_m2": 2.38, "work_function_eV": [3.88, 4.19], "mean_tensile_surface_stress_averaged_over_directions_N_per_m": 2.1, "outer_atoms_move_out_from_slab_middle_A": [{"Nb": -0.33}, {"P": 0.01}]}, "ground_state": {"method": "r²SCAN", "program": "dft", "energy_above_hull_meV_per_atom": 28, "magnetic_order": "none"}, "notes_on_the_results": {"notes": ["Another cut of this face gives 2.35 J/m², as the mean of its two sides.", "The remaining notes are on the crystal's structure and ground state.", "The crystal lies 28 meV per atom above another structure of this formula, one from the Materials Project in space group P4_2/n."]}, "run_times": {"this_property": ["The learned potential PET-OMat, first guess at the structure, which DFT may not use (16 atoms): 10 s on 4 vCPUs (AMD EPYC).", "The learned potential PET-OMat, screening and relaxations of candidate slabs, 3 runs (at most 112 atoms): from 67 s (1 face) to 3.6 min (14 faces) on 16 vCPUs, summing to 6.5 min.", "r²SCAN relaxation in a fixed cell, 2 runs (cell with vacuum, 7 steps): 6 s (32 atoms, 64 k-points) and 7 s (48 atoms, 25 k-points) on one H100 GPU.", "r²SCAN single point, 2 runs (cell with vacuum): 5 s (32 atoms, 121 k-points) and 7 s (48 atoms, 64 k-points) on one H100 GPU.", "r²SCAN single point (16 atoms, 1,089 k-points): 2.5 min on 16 vCPUs (Intel Xeon).", "r²SCAN single point, 2 runs (16 atoms): 3.0 min (858 k-points) and 3.5 min (960 k-points) on 4 vCPUs (Intel Xeon 6975P-C).", "r²SCAN relaxation in a fixed cell, 2 runs (48 atoms, cell with vacuum): 2.1 min (32 k-points, 8 steps) and 2.1 min (25 k-points, 7 steps) on 16 vCPUs (AMD EPYC).", "r²SCAN single point, 2 runs (48 atoms, cell with vacuum): 1.7 min (66 k-points) and 2.0 min (64 k-points) on 16 vCPUs (AMD EPYC).", "Together these used 5.0 vCPU-hours and 25 s of an H100.", "These runs were for 4 cuts of its faces together."]}}